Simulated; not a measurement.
{"formula": "La2OS2", "space_group": "Cmc2_1", "property": "effective masses", "method": {"name": "r²SCAN without spin–orbit coupling or phonons, as the bare bands' conductivity masses, averaged over each edge's carriers at 300 K", "program": "The DFT code and BoltzTraP2 26.3.1", "known_error": "In our tests against HSE06 with spin–orbit coupling, r²SCAN's mean masses were 8% off for the electrons of 12 semiconductors and 13% off for the holes of nine, which were mostly too light."}, "notes": ["A carrier's mass is the harmonic mean over directions.", "The distance to the next band is the least at one k-point, among the states within 0.1 eV of the edge.", "Coordinates of k are in the reciprocal axes of the conventional cell.", "The remaining notes are on the crystal's structure and ground state.", "The gap in r²SCAN is typically 20 to 30% too narrow, by our tests."], "caution": "The crystal's structure or ground state is in some doubt; see the notes after the results.", "structure": {"cell": {"a": 4.094, "b": 15.524, "c": 7.29}, "sites": [["La", "4a", 0, 0.0554, 0], ["La", "4a", 0, 0.3373, 0.097], ["O", "4a", 0, 0.0949, 0.6653], ["S", "4a", 0, 0.298, 0.4837], ["S", "4a", 0, 0.4601, 0.8024]], "relaxed_in": "r²SCAN", "starting_structure": "a calculated one from the Alexandria database"}, "values": {"electron_mass_mₑ": 0.71, "electron_masses_by_direction_mₑ": {"along a": 0.56, "along c": 0.77, "along b": 0.86}, "electron_density_of_states_mass_mₑ": 0.7, "effective_density_of_conduction_states_at_300_K_per_cm3": 1.5e+19, "conduction_bottom_at": "zone-boundary point k = (0, 1, 0)", "distance_to_the_next_conduction_band_eV": 0.76, "hole_mass_mₑ": 2.3, "hole_masses_by_direction_mₑ": {"along c": 1.1, "along b": 5.4, "along a": 6.1}, "hole_density_of_states_mass_mₑ": 6.8, "effective_density_of_valence_states_at_300_K_per_cm3": 4.5e+20, "valence_top_at": "near k = (0.25, 1, 0.33)", "distance_to_the_next_valence_band_eV": 0.0}, "ground_state": {"method": "r²SCAN", "program": "dft", "energy_above_hull_meV_per_atom": 29, "magnetic_order": "none"}, "notes_on_the_results": {"notes": ["The remaining notes are on the crystal's structure and ground state.", "The crystal lies 29 meV per atom above another structure of this formula, one from the Materials Project in space group P2_1/c."]}, "run_times": {"this_property": ["r²SCAN single point with band energies, 2 runs (10 atoms, 48 k-points): 8 s (bands at 1 k-point) and 20 s (bands at 56 k-points) on 4 vCPUs (AMD EPYC).", "r²SCAN single point with band energies, 5 runs (10 atoms, 48 k-points): from 12 s (bands at 275 k-points) to 19 s (bands at 320 k-points) on 16 vCPUs (AMD EPYC), summing to 75 s.", "BoltzTraP2, band interpolation and Boltzmann transport (10 atoms, 5 bands, 799 irreducible k-points): 26 s on 4 vCPUs (AMD EPYC).", "Together these used 24 vCPU-minutes."]}}